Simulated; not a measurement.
{"formula": "TiN", "space_group": "Fm-3m", "property": "pair of antisites", "of": {"defect": "N and Ti on each other's sites", "charge": 0}, "method": {"name": "r²SCAN supercell, relaxed in a fixed cell", "program": "dft", "known_error": "It wasn't checked against measurement; in seven tests a larger cell changed it by up to 0.34 eV, and may change it by more where the two atoms aren't neighbours or leave their sites."}, "notes": ["DFT relaxed at least one pair, and any others may have been relaxed only by a learned potential (PET-OMat)."], "caution": "Some of these results are doubtful; see the notes after them.", "structure": {"cell": {"a": 4.232}, "sites": [["Ti", "4a", 0, 0, 0], ["N", "4b", 0.5, 0.5, 0.5]], "relaxed_in": "r²SCAN", "starting_structure": "a measured one from the Crystallography Open Database"}, "values": {"energy_to_exchange_two_nearby_atoms_eV": null}, "ground_state": {"method": "r²SCAN", "program": "dft", "energy_above_hull_meV_per_atom": 0, "magnetic_order": "none"}, "notes_on_the_results": {"notes": ["Its energy isn't settled. No pair that was calculated stays exchanged: on relaxing, an atom goes back to its own site."]}, "run_times": {"this_property": ["The learned potential PET-OMat, relaxations of a supercell with an antisite pair, 2 runs (72 atoms, 1 defect position): 44 s to 1.9 min each on 16 vCPUs (AMD EPYC).", "r²SCAN relaxation in a fixed cell, 2 runs (72 atoms, 3×3×3 k-mesh): 29 min (37 steps) and 35 min (19 steps) on 16 vCPUs.", "r²SCAN single point, 4 runs (72 atoms, 3×3×3 k-mesh, spin-polarised): 2.6 to 7.8 min each on 16 vCPUs, summing to 19 min.", "r²SCAN single point, 2 runs (2 atoms): 10 s (972 k-points) and 69 s (7,776 k-points) on 4 vCPUs.", "Together these used 23 vCPU-hours.", "Its runs, timed or not, include those on the perfect crystal."]}}